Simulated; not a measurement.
{"formula": "KLuBeS3", "space_group": "Cmcm", "property": "spin–orbit splittings at the band edges", "method": {"name": "r²SCAN with spin–orbit coupling", "program": "dft", "known_error": "In our tests on 11 semiconductors with no atom heavier than tellurium, r²SCAN's split-off energies were typically 5% under the measured ones (in Carrier and Wei, arXiv:cond-mat/0403409), while its gaps are usually too narrow, and its spin splittings have had only one test against measurement (Sakano et al., arXiv:1205.3005)."}, "notes": ["The bands, and so the gap, were made self-consistent with spin–orbit coupling, with no atom moved.", "The crystal has an inversion, which with time reversal keeps every level twofold, so no band's spins are split.", "Coordinates of k are in the reciprocal axes of the conventional cell.", "The remaining notes are on the crystal's structure and ground state.", "The gap in r²SCAN is typically 20 to 30% too narrow, by our tests."], "structure": {"cell": {"a": 3.797, "b": 14.034, "c": 10.196}, "sites": [["K", "4c", 0, 0.2586, 0.25], ["Lu", "4a", 0, 0, 0], ["Be", "4c", 0, 0.5397, 0.25], ["S", "4c", 0, 0.9461, 0.25], ["S", "8f", 0, 0.3808, 0.5777]], "relaxed_in": "r²SCAN", "starting_structure": "a calculated one from the Open Quantum Materials Database"}, "values": {"r²SCAN_gap_without_the_coupling_eV": 3.0, "r²SCAN_gap_with_the_coupling_eV": 2.98, "valence_top_at": "Γ", "conduction_bottom_at": "zone-boundary point k = (0, 1, 0)", "valence_spin_splitting_meV": 0, "valence_spin_splitting_coefficient_α_eV_Å": 0, "conduction_spin_splitting_meV": 0, "conduction_spin_splitting_coefficient_α_eV_Å": 0}, "ground_state": {"method": "r²SCAN", "program": "dft", "energy_above_hull_meV_per_atom": 43, "magnetic_order": "none"}, "notes_on_the_results": {"notes": ["Without the coupling, neither edge is a threefold level that lies clear of the other bands, so no split-off energy is given."]}, "run_times": {"this_property": ["r²SCAN+SOC single point with band energies (12 atoms, 48 k-points, with a search for the band edges over many further k-points): 21 s on 16 vCPUs (Intel Xeon)."]}}